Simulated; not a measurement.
{"formula": "ZnPt3O8", "space_group": "R-3m", "property": "magnetic moments under pressure", "method": {"name": "r²SCAN+rVV10, from cells of slightly less and more volume with the shape and atoms relaxed, at 0 K", "program": "dft", "known_error": "In our tests of r²SCAN on three strongly magnetic metals, the net moment's fall with pressure was within 12% of the measured one in two of them, but three times too small in YFe₂, and in 29 crystals whose d ln m/d ln V was 1 or more, another meta-GGA found no magnetic order in half, and typically differed by a factor of two in the rest."}, "notes": ["Its molecules, chains or layers are only weakly bound to one another, so the modulus, and any slope per GPa, is rough.", "The values leave out spin–orbit coupling.", "The remaining notes are on the crystal's structure and ground state.", "Without a U, r²SCAN+rVV10 can turn an insulating oxide or halide with moments into a metal.", "r²SCAN+rVV10 can give a metal moments that are too large, or that the real one lacks, and can choose the wrong order."], "values": {"log_moment_slope_with_log_volume": 0.02, "hydrostatic_bulk_modulus_GPa": 56.4}, "structure": {"cell": {"a": 6.211, "c": 12.484}, "sites": [["Zn", "3a", 0, 0, 0], ["Pt", "9e", 0.5, 0, 0], ["O", "6c", 0, 0, 0.2561], ["O", "18h", 0.1599, 0.8401, 0.593]], "relaxed_in": "r²SCAN+rVV10", "starting_structure": "a calculated one from the Alexandria database"}, "ground_state": {"method": "r²SCAN+rVV10", "program": "dft", "energy_above_hull_meV_per_atom": 160, "magnetic_order": "ferromagnetic"}, "notes_on_the_results": {"notes": ["With 2% less and more volume (steps of 0.02 in ln V), and the shape and atoms relaxed, in the same magnetic order, the pressure changes by +1.26 and −0.99 GPa, which is a bulk modulus of 56.4 GPa. Each 1% of volume changes a by 0.05% and c by 0.90%.", "The integral of the spin density's size, which is 0.18 μB per atom, changes by −0.04% when squeezed and by +0.03% when stretched, so d ln m/d ln V is 0.02. The net moment doesn't change."]}, "run_times": {"this_property": ["r²SCAN+rVV10 relaxation in a fixed cell, 5 runs (12 atoms, 676 k-points, spin-polarised): from 11 s (1 step) to 18 s (3 steps) on 16 vCPUs, summing to 77 s."]}}